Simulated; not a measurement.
{"formula": "Ac(CN2)Br", "space_group": "P2_1/m", "property": "band gap", "method": {"name": "HSE06, without phonons or spin–orbit coupling, but for the values that name the coupling", "program": "dft"}, "notes": ["HSE06's band edges were sought on its k-mesh, at points where the ground state's bands lie at or near their edges, and where its own levels pointed to a narrower gap. So a place that symmetry doesn't fix is usually taken from those bands, and is only rough.", "The change that spin–orbit coupling makes to the gap is from HSE06 made self-consistent with it.", "Coordinates of k are in the reciprocal axes of the conventional cell."], "values": {"band_gap_eV": 4.94, "gap_type": "indirect", "valence_top_at": "zone-boundary point k = (0.5, 0, −0.5)", "conduction_bottom_at": "Γ", "least_direct_gap_eV": 5.26, "least_direct_gap_at": "near k = (0, 0.2, 0)", "band_gap_with_spin_orbit_eV": 4.92, "least_direct_gap_with_spin_orbit_eV": 5.26}, "structure": {"cell": {"a": 5.477, "b": 4.245, "c": 8.043, "beta": 99.76}, "sites": [["Ac", "2e", 0.18, 0.25, 0.2248], ["C", "2e", 0.3458, 0.25, 0.8633], ["N", "2e", 0.1259, 0.25, 0.8831], ["N", "2e", 0.5628, 0.25, 0.8482], ["Br", "2e", 0.7404, 0.25, 0.4519]], "relaxed_in": "r²SCAN", "starting_structure": "a calculated one from the Alexandria database"}, "ground_state": {"method": "r²SCAN", "program": "dft", "energy_above_hull_meV_per_atom": 0, "band_gap_eV": 4.23, "band_gap_with_spin_orbit_eV": 4.22, "magnetic_order": "none"}, "notes_on_the_results": {"on_the_method": {"known_error": "In our tests on ten ionic halides to which it gave 4 to 6 eV, HSE06 was 1.1 to 2.6 eV narrower than the measured band gap."}}, "run_times": {"this_property": ["HSE06 single point with band energies, 2 runs (10 atoms): 6 s (18 k-points, bands at 2 k-points) and 14 s (36 k-points, bands at 9 k-points) on 16 vCPUs.", "HSE06+SOC single point with band energies (10 atoms, 18 k-points, bands at 2 k-points): 3.3 min on 32 vCPUs (AMD EPYC).", "Together these used 1.8 vCPU-hours."]}}